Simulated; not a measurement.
{"formula": "ZrSi", "space_group": "Pnma", "property": "relaxed structure and formation energy", "method": {"name": "r²SCAN", "program": "dft", "known_error": "On alloys and other crystals with few anions or none in our tests, it missed measured formation enthalpies by 0.05 eV per atom and volumes by 1.5% on average. Its competing phases and elements may have used one too. Put on one zero, their energies agreed within 0.13 meV per atom in nine of ten, but about one magnetic run in fifty ended in another state."}, "notes": ["A learned potential took the relaxation's first steps, and DFT finished it. No distortion of lower symmetry was looked for, except any that an order of spins or orbitals brings, so the crystal may be unstable against one.", "The hull is built from a list of measured and predicted phases of these elements, in the same method. Most of those were relaxed by a learned potential and then loosely by DFT, which in a few left the potential's cell as it was.", "In our tests the cohesive energies of 22 transition metals missed by 0.4 eV per atom on average, and a compound carries its elements' errors in proportion.", "The states at the Fermi level are averaged over about 0.1 eV.", "A label such as Zr1 counts that element's sites, in the structure's order.", "A crystal with this formula and space group has been made, but this one began from another, predicted structure, and needn't have the same arrangement of atoms.", "The formation energy is relative to ω-Zr (lower in r²SCAN than its usual form) and diamond Si."], "structure": {"cell": {"a": 14.063, "b": 3.773, "c": 5.32}, "sites": [["Zr", "4c", 0.0373, 0.25, 0.2471], ["Zr", "4c", 0.2868, 0.25, 0.5024], ["Si", "4c", 0.1041, 0.25, 0.7615], ["Si", "4c", 0.3548, 0.25, 0.9894]], "relaxed_in": "r²SCAN", "before_relaxation": {"source": "a calculated one from the Open Quantum Materials Database", "space_group": "Pnma", "cell": {"a": 14.077, "b": 3.784, "c": 5.328}, "sites": [["Zr", "4c", 0.0374, 0.25, 0.247], ["Zr", "4c", 0.2869, 0.25, 0.5015], ["Si", "4c", 0.1039, 0.25, 0.7619], ["Si", "4c", 0.3545, 0.25, 0.9881]]}}, "values": {"formation_energy_eV_per_atom": -0.977, "energy_above_hull_meV_per_atom": 0, "cohesive_energy_eV_per_atom": 6.16, "band_gap_eV": 0.0, "states_at_fermi_level_per_eV_per_atom": 0.28, "unenhanced_sommerfeld_coefficient_mJ_per_K2_per_mol_of_atoms": 0.65, "density_g_per_cm3": 5.62, "volume_Å3_per_atom": 17.64, "magnetic_order": "none", "dimensions_of_bonding": 3, "is_polar": false, "nearest_neighbours_Å": {"Si–Si": 2.45, "Zr–Si": 2.74}, "neighbours": {"Zr1": "7 Si at 2.74 to 2.92 Å and 6 Zr (2 at 3.37, 2 at 3.40 and 2 at 3.45 Å)", "Zr2": "7 Si at 2.74 to 2.92 Å and 6 Zr (2 at 3.37 and 4 at 3.42 Å)", "Si1": "2 Si at 2.45 Å (101° apart) and 7 Zr at 2.74 to 2.92 Å", "Si2": "2 Si at 2.45 Å (101° apart) and 7 Zr at 2.74 to 2.92 Å"}, "lowest_mixture_of_other_formulas": [{"formula": "Zr5Si4", "space_group": "P4_12_12", "share_of_atoms": 0.75, "formation_energy_eV_per_atom": -0.951, "structure_is_from": "the Materials Project"}, {"formula": "ZrSi2", "space_group": "Cmcm", "share_of_atoms": 0.25, "formation_energy_eV_per_atom": -0.658, "structure_is_from": "the Materials Project"}], "energy_above_that_mixture_meV_per_atom": -99}, "measured": ["Measured on ZrSi (B27, Pnma): band gap 0 eV (metallic, no gap).", "Measured on ZrSi (phase not stated): band gap 0 eV (metallic, no gap).", "Measured on ZrSi (FeB type, Pnma): density 5.65 g/cm³ (x-ray).", "Measured on ZrSi (phase not stated): density 5.654 g/cm³ (X-ray).", "Measured on ZrSi (phase not stated): density 5.56 g/cm³ (X-ray).", "Measured on ZrSi (B27, Pnma): formation enthalpy -35.3 kcal/mol (298 K).", "Measured on ZrSi (phase not stated): formation enthalpy -155 kJ/mol (298 K).", "Measured on ZrSi (phase not stated): formation enthalpy -155 kJ/mol, or -0.802 eV/atom (298 K).", "Measured on ZrSi (Cmcm): volume 17.49 Å³/atom (diffraction)."], "notes_on_the_results": {"notes": ["Another structure of this formula, a measured one (COD 1530135) in space group Cmcm, lies 4 meV per atom below the crystal, which counts as a tie, and has nearly the same volume.", "No lower state came from starting with parallel spins.", "It has no gap, as the valence and conduction bands overlap, by at least 0.69 eV."]}, "run_times": {"relaxation_and_ground_state": ["The learned potential PET-MAD, first guess at the structure, which DFT may not use (16 atoms): 29 s on 4 vCPUs (AMD EPYC).", "r²SCAN single point, 2 runs (16 atoms): 14 s (120 k-points, light settings) and 18 s (40 k-points, spin-polarised) on 4 vCPUs (AMD EPYC).", "r²SCAN single point, 3 runs (16 atoms): from 9 s to 12 s (both of those: 120 k-points, spin-polarised, light settings) on 16 vCPUs (AMD EPYC), summing to 32 s.", "r²SCAN relaxation, 2 runs (16 atoms): 12 s (140 k-points, 5 steps) and 18 s (330 k-points, 4 steps) on 16 vCPUs (AMD EPYC).", "r²SCAN single point with band energies, 3 runs (16 atoms, 160 k-points): from 9 s (bands at 20 k-points) to 31 s (bands at 482 k-points) on 16 vCPUs (AMD EPYC), summing to 57 s.", "r²SCAN single point with band energies (16 atoms, 160 k-points, bands at 10 k-points): 21 s on 4 vCPUs (AMD EPYC).", "Together these used 37 vCPU-minutes."]}}